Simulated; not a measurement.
{"formula": "AgNiPdF6", "space_group": "P4_2nm", "property": "plasma frequency and Fermi velocity", "method": {"name": "r²SCAN+U (U = 2.4 eV on Ni)", "program": "The DFT code and BoltzTraP2 26.3.1", "known_error": "In our tests on 28 metals, its plasma frequencies missed the measured ones by 13% in the median and were mostly too high, most of all in the magnets Fe and FeSn, at 1.7 and 2.6 times the measured."}, "notes": ["BoltzTraP2 interpolated the bands from 228 irreducible k-points. The sums over the Fermi surface are at 300 K, without spin–orbit coupling. The plasma frequency is Drude's, unscreened. All electrons are taken to have one mean free path λ, which isn't calculated. Correlations that make electrons heavier are left out.", "These figures depend on the U, and this method can leave a real Mott insulator metallic.", "These are the figures of the magnetic order that is given, and can change much with that order.", "The remaining notes are on the crystal's structure and ground state.", "r²SCAN+U can choose the wrong magnetic order, or give one to a crystal that really has none."], "caution": "Some of these results are doubtful; see the notes after them.", "values": {"plasma_frequency_eV": 0.68, "rms_fermi_velocity_1e5_m_per_s": 1.09, "resistivity_times_mean_free_path_1e-16_ohm_m2": 124, "lowest_plasma_frequency_eV": 0.16, "highest_plasma_frequency_eV": 0.82, "resistivity_times_mean_free_path_along_best_axis_1e-16_ohm_m2": 84.5, "resistivity_times_mean_free_path_along_worst_axis_1e-16_ohm_m2": null, "spin_polarisation_of_current_percent": -100}, "structure": {"cell": {"a": 4.843, "c": 10.087}, "sites": [["Ag", "2a", 0, 0, 0], ["Ni", "2a", 0, 0, 0.335], ["Pd", "2a", 0, 0, 0.6712], ["F", "4c", 0.1863, 0.1863, 0.4976], ["F", "4c", 0.1957, 0.1957, 0.186], ["F", "4c", 0.2127, 0.2127, 0.8257]], "relaxed_in": "r²SCAN+U (U = 2.4 eV on Ni)", "starting_structure": "a calculated one from the Alexandria database"}, "ground_state": {"method": "r²SCAN+U", "program": "dft", "energy_above_hull_meV_per_atom": 72, "magnetic_order": "ferrimagnetic", "kind_of_order_is_decided_in_this_method": false}, "notes_on_the_results": {"notes": ["The plasma frequency is 0.82 eV in the ab plane and 0.16 along c, with a root mean square of 0.68.", "The resistivity times λ is 84.5 × 10⁻¹⁶ Ω m² in the ab plane and 1700 along c, with a harmonic mean of 124. A product of over 999 isn't given as a value, since it is only rough, and the k-mesh's noise can make it far too low.", "The mean plasma frequency is 0.00 eV for the majority spin and 0.68 eV for the minority spin, which add in squares. In these sums the two spins have 0.00 and 0.20 states per eV and atom. With one relaxation time, the current's spin polarisation is 100%, in favour of the minority spin.", "A plasma frequency under 0.2 eV may be mostly the k-mesh's noise.", "In this method it has few carriers, whose number rests on a slight overlap of the bands, so these figures are only rough.", "The remaining notes are on the crystal's structure and ground state.", "The magnetic order is undecided, since the lowest states are too close to rank with confidence.", "The crystal comes out as a metal with its U, which suits insulators: a U favours moments, and an order of charges or orbitals that would open a gap can be missed."]}, "run_times": {"this_property": ["r²SCAN+U single point with band energies, 5 runs (18 atoms, 384 k-points, spin-polarised): from 28 s (bands at 40 k-points) to 1.9 min (bands at 320 k-points) on 16 vCPUs (AMD EPYC), summing to 6.0 min.", "BoltzTraP2, band interpolation and Boltzmann transport, 3 runs (18 atoms, 6 bands): from 2 s (40 irreducible k-points) to 3 s (105 irreducible k-points) on 4 vCPUs (AMD EPYC), summing to 7 s.", "Together these used 96 vCPU-minutes."]}}